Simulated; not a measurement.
{"formula": "CuPtGaO4", "space_group": "Imma", "property": "Seebeck coefficient against doping and temperature", "of": {"carriers": "electrons"}, "method": {"name": "Boltzmann equation at a constant relaxation time, on r²SCAN's bands with spin–orbit coupling", "program": "The DFT code and BoltzTraP2 26.3.1", "known_error": "In our tests on 18 doped crystals with gaps under 1 eV in r²SCAN, it missed 76 measured coefficients by 24 μV/K in the median, and nine in ten by under 100."}, "notes": ["BoltzTraP2 interpolated the bands from 101 k-points that symmetry leaves distinct, and misses further points near the edges by about 2 meV.", "The undoped values hang on the gap, and the coefficient above all on the assumption that electrons and holes have the same relaxation time. At 300 K they hold only for a perfect crystal, since a real one's defects can outnumber so few carriers. At 300 K the coefficient can be tens of μV/K off, since the sums count no state over 18 kT from the Fermi level.", "Each mass is that of one parabolic band with as many electrons and the same conductivity or Seebeck coefficient. Those are of the electrons alone, and count the undoped crystal's own among them.", "The values without an axis are for grains of all orientations side by side.", "While one sign of carrier conducts, the coefficient depends on how the relaxation time changes with energy, and not on its length. The second set of values has scattering in proportion to the density of states, which in doped crystals missed measurements by more, nearly always falling short, and sometimes had the wrong sign.", "Doping only moves the Fermi level in the static crystal's bands, which is crude at 10²¹ per cm³. Phonon drag and polarons are left out, and whether the crystal can be so doped or so heated isn't calculated.", "The remaining notes are on the crystal's structure and ground state.", "r²SCAN binds monovalent Cu in oxides too weakly against divalent Cu and the metal, by about 0.1 eV for each Cu atom in our test against measurement. So it makes Cu₂O unstable against CuO and Cu, though the real one is stable.", "r²SCAN puts Cu's and Ag's filled d levels too high, so such a compound's gap is typically 0.8 to 1.5 eV too narrow, and can close."], "caution": "Some of these results are doubtful; see the notes after them.", "structure": {"cell": {"a": 5.892, "b": 6.158, "c": 8.517}, "sites": [["Cu", "4e", 0, 0.25, 0.6358], ["Pt", "4a", 0, 0, 0], ["Ga", "4c", 0.25, 0.25, 0.25], ["O", "8h", 0, 0.033, 0.239], ["O", "8i", 0.2281, 0.25, 0.0141]], "relaxed_in": "r²SCAN", "starting_structure": "a calculated one from the Alexandria database"}, "values": {"net_doping_per_cm3": [1e+18, 1e+19, 1e+20, 1e+21], "seebeck_coefficient_microvolt_per_K": {"300 K": [-444, -250, -95, -70], "600 K": [-393, -361, -204, -118], "900 K": [-307, -314, -281, -155]}, "seebeck_coefficient_with_scattering_by_density_of_states_microvolt_per_K": {"300 K": [-392, -202, -51, 6], "600 K": [-381, -279, -102, 13], "900 K": [-256, -244, -156, -16]}, "seebeck_coefficient_by_axis_microvolt_per_K": {"a": {"300 K": [-442, -248, -92, -67], "600 K": [-395, -356, -198, -119], "900 K": [-310, -315, -278, -158]}, "b": {"300 K": [-445, -251, -97, -79], "600 K": [-396, -371, -218, -131], "900 K": [-311, -321, -298, -168]}, "c": {"300 K": [-446, -252, -97, -65], "600 K": [-388, -360, -202, -108], "900 K": [-300, -307, -272, -142]}}, "conductivity_over_relaxation_time_1e18_per_ohm_m_s": {"300 K": [0.041, 0.41, 3.9, 27], "600 K": [0.12, 0.39, 3.4, 24], "900 K": [0.93, 1.1, 3.0, 21]}, "conductivity_over_relaxation_time_by_axis_1e18_per_ohm_m_s": {"a": {"300 K": [0.051, 0.5, 4.6, 29], "600 K": [0.14, 0.46, 4.0, 27], "900 K": [1.1, 1.2, 3.4, 24]}, "b": {"300 K": [0.029, 0.29, 2.7, 23], "600 K": [0.089, 0.28, 2.5, 21], "900 K": [0.74, 0.83, 2.3, 18]}, "c": {"300 K": [0.045, 0.44, 4.3, 29], "600 K": [0.13, 0.42, 3.7, 26], "900 K": [1.0, 1.1, 3.2, 22]}}, "undoped_seebeck_coefficient_microvolt_per_K": {"300 K": -634, "600 K": -376, "900 K": -306}, "undoped_seebeck_coefficient_with_scattering_by_density_of_states_microvolt_per_K": {"300 K": -813, "600 K": -396, "900 K": -257}, "undoped_seebeck_coefficient_by_axis_microvolt_per_K": {"a": {"300 K": -660, "600 K": -381, "900 K": -309}, "b": {"300 K": -672, "600 K": -377, "900 K": -310}, "c": {"300 K": -583, "600 K": -369, "900 K": -299}}, "undoped_conductivity_over_relaxation_time_1e18_per_ohm_m_s": {"300 K": 0.00031, "600 K": 0.1, "900 K": 0.92}, "undoped_conductivity_over_relaxation_time_by_axis_1e18_per_ohm_m_s": {"a": {"300 K": 0.00037, "600 K": 0.12, "900 K": 1.1}, "b": {"300 K": 0.00021, "600 K": 0.076, "900 K": 0.73}, "c": {"300 K": 0.00034, "600 K": 0.11, "900 K": 0.98}}, "undoped_carriers_of_each_sign_per_cm3": {"300 K": 6600000000000000.0, "600 K": 2.6e+18, "900 K": 3e+19}, "fermi_level_above_the_conduction_band_bottom_eV": {"300 K": [-0.07, 0.0, 0.11, 0.29], "600 K": [-0.14, -0.07, 0.07, 0.26], "900 K": [-0.11, -0.1, 0.0, 0.22]}, "conductivity_mass_in_electron_masses": {"300 K": [0.68, 0.68, 0.73, 1.0], "600 K": [0.77, 0.77, 0.83, 1.2], "900 K": [0.99, 0.99, 1.0, 1.3]}, "seebeck_mass_in_electron_masses": {"300 K": [0.68, 0.68, 0.73, 2.4], "600 K": [0.89, 0.91, 1.1, 2.2], "900 K": [1.4, 1.4, 1.5, 2.1]}, "highest_power_factor_over_relaxation_time_1e10_W_per_m_K2_s": {"300 K": 13, "600 K": 34, "900 K": 51}, "doping_at_that_power_factor_per_cm3": {"300 K": 1e+21, "600 K": 1e+21, "900 K": 1e+21}, "seebeck_coefficient_at_that_power_factor_microvolt_per_K": {"300 K": -70, "600 K": -118, "900 K": -155}, "with_a_coefficient_of_at_least_100_microvolt_per_K": {"highest_power_factor_over_relaxation_time_1e10_W_per_m_K2_s": {"300 K": 3.5}, "doping_at_that_power_factor_per_cm3": {"300 K": 6e+19}, "seebeck_coefficient_at_that_power_factor_microvolt_per_K": {"300 K": -120}}, "gap_of_these_bands_eV": 0.48}, "ground_state": {"method": "r²SCAN", "program": "dft", "energy_above_hull_meV_per_atom": 76, "magnetic_order": "none"}, "notes_on_the_results": {"notes": ["The undoped crystal's own electrons and holes change the coefficient by 10 μV/K or more up to 10¹⁹ per cm³ at 600 K and up to 10²⁰ at 900 K, and the second set's often at heavier doping and lower temperature too. Those values hang on the gap, and on giving electrons and holes the same relaxation time. r²SCAN usually makes a gap too narrow. HSE06 gives these bands a gap of 1.43 eV.", "The bands have a gap of 0.48 eV, against a gap of 0.49 eV without spin–orbit coupling.", "Within 0.3 eV of their bottom, the conduction bands have minima at the zone-boundary point k = (0, 0, 1) (one valley), at a point near k = (0.5, 0.4, 0) (4 valleys, 0.22 eV higher) and at the zone-boundary point k = (0.5, 0.5, 0) (2 valleys, 0.24 eV higher). Here k is in the reciprocal axes of the conventional cell. Valleys with a barrier of under 15 meV between them count as one.", "The highest power factor is sought among the dopings of 10¹⁷ to 10²¹ per cm³ that give the coefficient the carriers' own sign, and leave the Fermi level within 0.5 eV of the gap. At 300, 600 and 900 K it is still rising at one of those limits. At 300 K its coefficient is under 100 μV/K in size, so the carriers' own conduction of heat would leave a poor thermoelectric."]}, "run_times": {"this_property": ["r²SCAN+SOC single point with band energies, 3 runs (14 atoms, 5×5×5 k-mesh): from 18 s (bands at 4 k-points) to 48 s (bands at 83 k-points) on 16 vCPUs (Intel Xeon), summing to 95 s.", "BoltzTraP2, band interpolation and Boltzmann transport (14 atoms, 14 bands, 101 irreducible k-points): 6 s on 4 vCPUs (AMD EPYC).", "BoltzTraP2, band interpolation and search for valleys (14 atoms, 14 bands, 101 irreducible k-points): 3 s on 4 vCPUs (AMD EPYC).", "Together these used 26 vCPU-minutes."]}}